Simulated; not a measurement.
{"formula": "SrAgP", "space_group": "P6_3/mmc", "property": "infrared spectrum", "method": {"name": "r²SCAN, from the harmonic vibrations at Γ and the Born charges", "program": "dft", "known_error": "In our tests of r²SCAN on 200 measured infrared and Raman lines of 41 crystals, half of the frequencies were within 1.6% and nine in ten within 7%, soft ones worst, but no intensity was compared with a measurement."}, "notes": ["By symmetry, the optical modes are 2E2g, seen in Raman spectra alone; 2A2u + 2E1u, seen in infrared spectra alone; and 2B1g + B2u + E2u, seen in neither.", "The lines are at their harmonic, transverse frequencies. Stability away from Γ wasn't calculated. Intensities are areas, averaged over directions and for a mole of the formula as it's written. A relative one has the largest as 100, and is null where symmetry forbids the line. Brackets give the direction of the field that is absorbed. Only the main shares of the kinetic energy are given. A line with no motion named may still stretch bonds."], "structure": {"cell": {"a": 4.407, "c": 8.318}, "sites": [["Sr", "2a", 0, 0, 0], ["Ag", "2c", "1/3", "2/3", 0.25], ["P", "2d", "1/3", "2/3", 0.75]], "relaxed_in": "r²SCAN", "starting_structure": "a measured one from the Crystallography Open Database"}, "values": {"infrared_active_lines": 4, "strongest_line_cm-1": 232, "its_intensity_km_per_mol": 725, "total_intensity_km_per_mol": 1166, "highest_polar_longitudinal_frequency_cm-1": 275, "lines": [{"frequency_cm-1": 77, "symmetry": "E2g", "relative_intensity": null, "raman_active": true, "kinetic_energy": "Ag 86%"}, {"frequency_cm-1": 86, "symmetry": "B1g", "relative_intensity": null, "raman_active": false, "kinetic_energy": "Ag 100%"}, {"frequency_cm-1": 93, "symmetry": "E2u", "relative_intensity": null, "raman_active": false, "kinetic_energy": "Sr 100%"}, {"frequency_cm-1": 101, "symmetry": "A2u (∥ c)", "relative_intensity": 11, "raman_active": false, "kinetic_energy": "P 53%, Ag 40%"}, {"frequency_cm-1": 116, "symmetry": "E1u (⊥ c)", "relative_intensity": 14, "raman_active": false, "kinetic_energy": "Sr 60%, Ag 37%"}, {"frequency_cm-1": 135, "symmetry": "A2u (∥ c)", "relative_intensity": 35, "raman_active": false, "kinetic_energy": "Sr 54%, P 33%"}, {"frequency_cm-1": 167, "symmetry": "B2u", "relative_intensity": null, "raman_active": false, "kinetic_energy": "Sr 100%"}, {"frequency_cm-1": 179, "symmetry": "B1g", "relative_intensity": null, "raman_active": false, "kinetic_energy": "P 100%"}, {"frequency_cm-1": 232, "symmetry": "E1u (⊥ c)", "relative_intensity": 100, "raman_active": false, "kinetic_energy": "P 84%", "motion": "stretches Ag–P"}, {"frequency_cm-1": 241, "symmetry": "E2g", "relative_intensity": null, "raman_active": true, "kinetic_energy": "P 86%", "motion": "stretches Ag–P"}]}, "ground_state": {"method": "r²SCAN", "program": "dft", "energy_above_hull_meV_per_atom": 0, "magnetic_order": "none"}, "notes_on_the_results": {"notes": ["The Born charges, as means over directions and each element's atoms, are 2.50 for Sr, 0.65 for Ag and −3.14 for P.", "The remaining notes are on the crystal's structure and ground state.", "At its size, the gap in r²SCAN is typically 20 to 40% too narrow, by our tests, and can be under half the real one."]}, "run_times": {"this_property": ["r²SCAN DFPT Γ-point phonons, permittivity and Born charges with their ground state (6 atoms, 405 k-points, 864-point k-mesh for the field's response in a reduced basis): 98 s on 16 vCPUs (AMD EPYC)."]}}